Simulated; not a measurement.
{"formula": "MnPdO4", "space_group": "C2/m", "property": "surface energy and band edges", "of": {"face": "(1 0 0)", "termination": "2 O, with MnPd at 0.96 Å beneath it as cut"}, "method": {"name": "r²SCAN+U+rVV10 (U = 1.7 eV on Mn) on a slab, with HSE06 for the band edges that are marked so", "program": "dft", "known_error": "Magnets with a gap are untested, and on ten faces of other crystals ionisation energies were on average 0.8 eV too low in r²SCAN and 0.4 eV off in HSE06, and up to 1.7 and 1.1 too low. No slab in those tests had a U."}, "notes": ["The slab was started in the crystal's magnetic order, and no other was tried at the face.", "Layers, chains or molecules can stay where the learned potential left them, with forces under the limit, so the outer atoms' moves are unsure.", "The moments are sizes, for each element's outermost atoms, however deep those lie. Each is within a sphere whose radius is about 0.4 of its atom's shortest bond, so a change in that bond at the face changes the value by that alone.", "The cut breaks no bond between nearest neighbours.", "With a U, the d or f electrons at a face may have several states, and no other was sought.", "The slab is bare and stoichiometric. A learned potential (PET-OMat) chose its cut and starting positions, from which r²SCAN+U+rVV10 relaxed it, with its middle held. A reconstruction may have been missed.", "The remaining notes are on the crystal's structure and ground state.", "In our tests on oxides, the gap in r²SCAN with a U missed measured ones by 0.5 eV on average, and was about as often too wide as too narrow.", "r²SCAN+U+rVV10 can choose the wrong magnetic order, or give one to a crystal that really has none."], "values": {"surface_energy_J_per_m2": 0.21, "cleavage_energy_meV_per_A2": 25.7, "ionisation_energy_eV": 8.02, "electron_affinity_eV": 6.5, "ionisation_energy_hse06_eV": 8.94, "electron_affinity_hse06_eV": 6.17, "gap_at_face_eV": 1.52, "tensile_surface_stress_averaged_over_directions_N_per_m": 0.2, "outer_atoms_move_out_from_slab_middle_A": {"O": 0.01}, "moment_within_spheres_of_topmost_atoms_μB": {"Mn": 2.72}, "their_moment_within_spheres_in_the_crystal_μB": {"Mn": 2.71}}, "structure": {"cell": {"a": 10.031, "b": 2.944, "c": 5.13, "beta": 120.54}, "sites": [["Mn", "2a", 0, 0, 0], ["Pd", "2d", 0, 0.5, 0.5], ["O", "4i", 0.1129, 0, 0.7926], ["O", "4i", 0.3896, 0, 0.7354]], "relaxed_in": "r²SCAN+U+rVV10 (U = 1.7 eV on Mn)", "starting_structure": "a calculated one from the Alexandria database", "slab": {"atoms": 60, "thickness_A": 21.6, "surface_cell": {"a": 2.94, "b": 10.26, "gamma": 90.0}}}, "ground_state": {"method": "r²SCAN+U+rVV10", "program": "dft", "energy_above_hull_meV_per_atom": 76, "magnetic_order": "antiferromagnetic"}, "run_times": {"this_property": ["The learned potential PET-OMat, first guess at the structure, which DFT may not use (12 atoms): 7 s on 4 vCPUs (AMD EPYC).", "The learned potential PET-OMat, screening and relaxations of candidate slabs, 2 runs: 3.7 min (at most 200 atoms, 3 faces) and 4.2 min (at most 96 atoms, 12 faces) on 16 vCPUs.", "r²SCAN+U+rVV10 relaxation in a fixed cell, 2 runs (12 k-points, spin-polarised, cell with vacuum): 53 s (60 atoms, 2 steps) and 64 s (36 atoms, 3 steps) on 16 vCPUs (Intel Xeon).", "r²SCAN+U+rVV10 single point, 3 runs (spin-polarised, cell with vacuum): from 36 s (36 atoms, 10 k-points) to 83 s (60 atoms, 14 k-points) on 16 vCPUs (Intel Xeon), summing to 2.7 min.", "r²SCAN+U+rVV10 single point (12 atoms, 84 k-points, spin-polarised): 25 s on 4 vCPUs (Intel Xeon).", "r²SCAN+U+rVV10 single point with band energies (60 atoms, 14 k-points, bands at 27 k-points, spin-polarised, cell with vacuum): 2.6 min on 16 vCPUs (Intel Xeon).", "r²SCAN+U+rVV10 single point with band energies (12 atoms, 54 k-points, bands at 1 k-point, spin-polarised): 14 s on 4 vCPUs (Intel Xeon).", "HSE06 single point with band energies (12 atoms, 54 k-points, bands at 2 k-points, spin-polarised): 29 s on 16 vCPUs (AMD EPYC).", "HSE06 single point (36 atoms, 10 k-points, spin-polarised, cell with vacuum): 3.2 min on 16 vCPUs (Intel Xeon).", "Together these used 5.1 vCPU-hours."]}}